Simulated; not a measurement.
{"formula": "Cr2RuIr5", "space_group": "Amm2", "property": "magnetic ground state among collinear orders", "method": {"name": "r²SCAN", "program": "dft", "known_error": "On metals of V to Ni other than oxides and halides in our tests, it told rightly whether a magnet has a net moment or is an antiferromagnet in 82 of 96, made strong magnets' net moments 14% too large on average, and gave moments to 13 of 22 that have no magnetic order. Its competing phases and elements may have used any of our builds. Put on one zero, their energies agreed within 0.13 meV per atom in nine of ten, but about one magnetic run in fifty ended in another state."}, "notes": ["The moments are spins alone, and a site's is that within a sphere whose radius is about 0.4 of its atom's shortest bond.", "A label such as Cr1 counts that element's sites, in the structure's order.", "The values with spin–orbit coupling rest on a further run, with no atom moved and the spins started along c. All the others leave it out.", "The polarisation is averaged over about 0.1 eV.", "Moments that are too large can reverse the polarisation's sign, as they do in iron.", "r²SCAN puts the magnetic metals Cr, Fe and Co too low in energy beside many of their compounds, so one that has been made can seem unstable, most of all where that element is among its competing phases.", "In our tests r²SCAN made most magnetic metals' net moments too large, a few by over half. A weak moment can be several times too large, and even a large one may not be real.", "The magnetic orders were compared without spin–orbit coupling, which is strong on Ru, and can change which is lowest."], "caution": "Some of these results are doubtful; see the notes after them.", "values": {"magnetic_order": "ferrimagnetic", "kind_of_order_is_decided_in_this_method": true, "net_moment_μB_per_formula_unit": 1.52, "magnetisation_T": 0.16, "site_moments_μB": {"Cr1": 1.92, "Cr2": 1.94, "Ru": -0.72, "Ir1": -0.33, "Ir2": -0.33, "Ir3": -0.32}, "spin_polarisation_at_fermi_level_percent": 16, "with_spin_orbit": {"sizes_of_spin_moments_μB": {"Cr": 1.99, "Ru": 0.74, "Ir": 0.33}, "net_spin_moment_μB_per_formula_unit": 1.56}, "without_it_on_the_same_k_points": {"sizes_of_spin_moments_μB": {"Cr": 1.99, "Ru": 0.76, "Ir": 0.34}, "net_spin_moment_μB_per_formula_unit": 1.51}, "list_of_orders": [{"order": "the ground state's order (spins opposed in all of the Cr2–Ru pairs at 2.65 Å, all of the Cr1–Ru pairs at 2.70 Å, none of the Cr1–Cr2 pairs at 3.79 Å and none of the Cr1–Cr1 pairs at 5.41 Å)", "energy_meV_per_magnetic_atom": 0}, {"order": "spins opposed in half of the Cr1–Cr2 pairs at 3.79 Å and none of the Cr1–Cr1 pairs at 5.41 Å (0.1 μB on Ru)", "energy_meV_per_magnetic_atom": 44}, {"order": "spins opposed in all of the Cr1–Cr2 pairs at 3.79 Å and none of the Cr1–Cr1 pairs at 5.41 Å (0.1 μB on Ru)", "energy_meV_per_magnetic_atom": 55}]}, "structure": {"cell": {"a": 4.303, "b": 5.406, "c": 9.364}, "sites": [["Cr", "2a", 0, 0, 0], ["Cr", "2b", 0.5, 0, 0.3329], ["Ru", "2a", 0, 0, 0.4989], ["Ir", "2b", 0.5, 0, 0.8346], ["Ir", "4d", 0, 0.2482, 0.251], ["Ir", "4e", 0.5, 0.2486, 0.0821]], "relaxed_in": "r²SCAN", "starting_structure": "a calculated one from the Open Quantum Materials Database"}, "ground_state": {"method": "r²SCAN", "program": "dft", "energy_above_hull_meV_per_atom": 26}, "notes_on_the_results": {"notes": ["By their coarse meshes of k-points, the list's energies can be several meV off.", "This is the lowest state found from 25 collinear starts. The list's distances and energies, per Cr, are from rougher runs with fewer k-points, on the structure relaxed from parallel spins. Some spins of a parallel start turned over by themselves, so there is no relaxed parallel state to compare with. The list leaves out further states, from +70 up."]}}